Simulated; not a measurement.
{"reaction": "[Pt(OH)₂(H₂O)₄]²⁺ + 2 H⁺ + 2 e⁻ ⇌ [Pt(H₂O)₄]²⁺ + 2 H₂O", "what": "Reduction of Pt(IV) with only water's ligands, at a net charge of +2, to Pt(II), with a proton for each electron", "about": "An equilibrium in water at 25 °C and infinite dilution, of the sort that decides what wet etches, cleans and polishes dissolve and keep in solution. A complex here has one central atom, and is given in its lowest form found, with whatever number of bound waters that has. Ions and ligands are crossed to fill series, so many of these species would really precipitate, polymerise or react further, or form too slowly to be seen, and none of that is considered.", "series": ["Reduction of M(IV) with only water's ligands, at a net charge of +2, to M(II), with a proton for each electron", "Reduction of Pt(IV) with only water's ligands, at a net charge of q, to Pt(II), with a proton for each electron"], "method": {"solvent": "There are two models of the water, both inside a continuum. The fuller one gives each solute 12 explicit outer waters, beyond any that are bound to its centre. The other has no outer waters. The continuum has no hydrogen bonds, and hydrates small or highly charged ions too weakly, so without outer waters a reaction that neutralises charge is often too favourable by many powers of ten.", "structures": "The learned potential OrbMol-v2, with a cheap continuum and corrections from DFT, searched the number of bound waters, the donors, the protons' places, the shape and the conformation. The lowest forms were then relaxed in B3LYP-D4 by PySCF, in C-PCM water with SMD's radii, with def2-SVP on H to F, def2-TZVP on heavier atoms (less the main groups' f functions), and diffuse functions on N, chalcogens and halogens. They were ranked by their free energy in ωB97M-V, the main method, less 8 kJ/mol for each bound water, which is our estimate of its gain from outer waters. The lowest was given outer waters, as were any close second and any likely form with one or two more bound waters, which may last only among outer ones. The lowest of those was then taken, by that method and the potential's vibrations, or by DFT's own where those were in doubt. It's used in every method. The model with no outer waters uses the form from which that cluster was begun, which needn't be its own lowest. Except under its clusters, a species is described below as it is with no outer waters.", "outer_waters": "The learned potential searched about 250 arrangements of the outer waters on that form, and B3LYP-D4 relaxed the whole of the likeliest cluster in which the solute keeps its protons and ligands. Its vibrations are from one-sided differences of DFT's forces, less the potential's estimate of their anharmonic error. A solute X has the chemical potential of X(H₂O)₁₂, less that of (H₂O)₁₂ at a twelfth of the liquid's concentration. One minimum so stands for the liquid's many arrangements. Bound waters may come off as it relaxes, which leaves more than 12 outer ones, and those further ones are subtracted at water's own chemical potential. The solute's conformation isn't searched again among the waters, so it may keep an inner hydrogen bond that they would really open. A free ligand, or an ion with only water's ligands, usually has the mean of two or three independent searches. Any CCSD(T) value with outer waters is ωB97M-V's, plus what CCSD(T) changes in the reaction without them, in which each proton is for this counted as H₃O⁺ less H₂O. There is none if a species has another form among the waters.", "free_energies": "All methods share the terms for nuclear motion: a rigid rotor with B3LYP-D4's unscaled harmonic vibrations, from differences of its forces, with Grimme's free-rotor entropy for modes under about 100 cm⁻¹. Small imaginary wavenumbers, which waters' nearly free turns often give, count as real. The terms include the spin's multiplicity and the symmetry number, which for a complex and its clusters is that of its donors on the nearest ideal polyhedron, halved if it's chiral and its ligand isn't. A linear complex has the whole molecule's, if that is larger. Other forms, conformers and orbital degeneracy aren't counted. Solutes are at 1 mol/L, and water is the pure liquid.", "energies": "Final energies are single points by PySCF, in the def2-TZVPD basis with density fitting, in SMD's continuum of water at 25 °C, with SMD18's radii for Br and I and at least 2 Å for each metal. Elements past Kr have def2's scalar-relativistic core potentials, and there is no other relativity, no spin–orbit coupling and no counterpoise correction. The second continuum is C-PCM, with 1.2 times the van der Waals radii (1.32 Å for H, and at least 2.4 Å for metals) and no surface tensions. The values in a vacuum are on the same structures. There most ions with two or more negative charges don't bind their last electrons, which only the basis holds in. CCSD(T) is a composite estimate of its basis limit in a vacuum, with ωB97M-V's solvation energy added: Hartree–Fock in quadruple zeta, MP2's correlation extrapolated from triple and quadruple zeta (both by PySCF), and Psi4's DLPNO-CCSD(T) less its local MP2 in triple zeta, with its normal cut-offs, but for a tight one on pairs and looser ones on triples. The bases are jun-cc-pV(n+d)Z for H, B to F and Al to Cl, cc-pwCVnZ for the d block, and aug-cc-pwCVnZ less its highest diffuse shell for the heavier p block, with core potentials from Cu on. The d block's outer cores and the heavier p block's d shells are correlated, and other cores are frozen. On 14 small reactions of ours, the local approximation was 0.014 eV (0.6% of their mean size) from canonical CCSD(T) on average, and at most 0.04 eV (3%), and bound every complex a little too weakly.", "water": "With outer waters, a water molecule's chemical potential is the step from (H₂O)₁₂ to (H₂O)₁₃, by the means of about 16 searches of each. Without them, it's that of one molecule in the continuum, at 55.34 mol/L.", "electrons": "The electron is at the standard hydrogen electrode, with H₂ gas at 1 bar calculated in the same method.", "properties": "Charges, spins and Wiberg's bond orders are of ωB97M-V's orbitals in SMD, in intrinsic atomic orbitals that are built on the free atoms' Hartree–Fock orbitals. The frontier levels are that calculation's too, where the lowest empty one is often a diffuse state, and the dipole is about the centre of mass.", "tests": "Of 464 species that were searched again with twice the starts, 13 came out over 14 kJ/mol lower with outer waters, which is 2.5 powers of ten in a constant, and 13 as much higher. The largest fall was 25 kJ/mol. Of 925 searches of outer waters on ions that had several, 1 ended over 25 kJ/mol above their middle one, or the lower of two. Such a stray is left out, but wouldn't be noticed in a complex with a ligand, which nearly always has only one. In 189 reactions with no outer waters, ωB97M-V/def2-QZVPPD was 2.9 kJ/mol from the main method on average (4.2% of their free energies' mean size). In 189 reactions with no outer waters, ωB97M-V by Psi4 was 0.9 kJ/mol from the main method on average (1.3% of their free energies' mean size).", "runs": "The runs below include those on rival forms, whose warnings needn't apply to the forms that are used."}, "results": [{"model": "with 12 outer waters", "equation": "[Pt(OH)₂(H₂O)₄]²⁺ + 2 H⁺ + 2 e⁻ ⇌ [Pt(H₂O)₄]²⁺ + 2 H₂O", "known_error": "Against 76 potentials that were measured, or follow from measured constants, ωB97M-V's values with 12 outer waters were 0.20 V off on average (34% of their mean size), with a mean error of +0.12. The other methods' average misses were: PBE0-D3(BJ) 0.19, r²SCAN-D4 0.31, CCSD(T) 0.08 (on 12). Between like-charged cases that differ only in the ion or the ligand, the 104 changes were off by 35% of their measured mean size, and 96% of the 83 of 0.2 V or more had the right sign. Within one oxidation state, the 46 changes were off by 14% of their measured mean size, and 100% of the 35 of 0.2 V or more had the right sign. The check of ωB97M-V, whose marks were 0.3 V, 50% and 85%, was passed. For the 7 with this case's charges, the mean error was +0.11, with a standard deviation of 0.21. For the 47 with only water's ligands, the mean error was +0.14, with a standard deviation of 0.27. Too few have this ion to give an error for those.", "scatter": "Independent searches of one solute's outer waters scatter by about 6 kJ/mol, which here is a standard deviation of about 0.02 in the value.", "standard potential against the hydrogen electrode, in V": {"ωB97M-V": 1.05, "PBE0-D3(BJ)": 1.02, "r²SCAN-D4": 0.72, "CCSD(T)": 1.01}, "agreement": "The 4 methods agree in sign, and span 0.33, or 31% of ωB97M-V's value. They share the structures and the model of the water, whose errors aren't in that spread."}, {"model": "with no outer waters", "equation": "[Pt(OH)₂(H₂O)₄]²⁺ + 2 H⁺ + 2 e⁻ ⇌ [Pt(H₂O)₄]²⁺ + 2 H₂O", "known_error": "Against 76 potentials that were measured, or follow from measured constants, ωB97M-V's values with no outer waters were 0.47 V off on average (83% of their mean size), with a mean error of +0.43. The other methods' average misses were: PBE0-D3(BJ) 0.36, r²SCAN-D4 0.27, LC-ωPBE-D3(BJ) 0.44, CCSD(T) 0.29 (on 12). Between like-charged cases that differ only in the ion or the ligand, the 104 changes were off by 29% of their measured mean size, and 99% of the 83 of 0.2 V or more had the right sign. Within one oxidation state, the 46 changes were off by 18% of their measured mean size, and 100% of the 35 of 0.2 V or more had the right sign. The check of ωB97M-V, whose marks were 0.3 V, 50% and 85%, was missed. For the 7 with this case's charges, the mean error was +0.40, with a standard deviation of 0.06. For the 47 with only water's ligands, the mean error was +0.43, with a standard deviation of 0.37. Too few have this ion to give an error for those.", "standard potential against the hydrogen electrode, in V": {"ωB97M-V": 1.27, "PBE0-D3(BJ)": 1.19, "r²SCAN-D4": 0.9, "LC-ωPBE-D3(BJ)": 1.25, "CCSD(T)": 1.23}, "agreement": "The 5 methods agree in sign, and span 0.37, or 29% of ωB97M-V's value. They share the structures and the model of the water, whose errors aren't in that spread.", "in_another_continuum": {"ωB97M-V in C-PCM": 1.31}}], "change_per_unit_of_pH_V": -0.059, "free_energy's_parts_kJ_per_mol, with H₂ as the reductant": {"ωB97M-V energy in a vacuum": -174.7, "ωB97M-V SMD solvation": -62.3, "B3LYP-D4 nuclear motion, with spin and symmetry": -8.0, "total with no outer waters": -244.9, "ωB97M-V change to the model with outer waters": 41.8, "total with 12 outer waters": -203.1}, "species": [{"species": "[Pt(OH)₂(H₂O)₄]²⁺", "spin": "singlet", "spins_tried": ["singlet"], "coordination_number": 6, "shape": "octahedral", "opposite_each_other": ["H₂O and H₂O", "H₂O and OH", "H₂O and OH"], "bonds_to_the_centre": [{"donor": "OH", "B3LYP-D4_lengths_Å": [1.951, 1.951], "ωB97M-V_bond_orders": [0.64, 0.64]}, {"donor": "H₂O", "B3LYP-D4_lengths_Å": [2.02, 2.021, 2.1, 2.101], "ωB97M-V_bond_orders": [0.41, 0.41, 0.28, 0.28]}], "ωB97M-V_charges_e": {"Pt": 1.77, "H₂O, on average": 0.27, "OH, on average": -0.42}, "most_positive_proton": {"on": "O", "ωB97M-V_charge_e": 0.467, "B3LYP-D4_bond_length_Å": 0.98}, "ωB97M-V_levels_eV": {"highest filled": -10.974, "lowest empty": -1.041}, "ωB97M-V_dipole_D": 1.99, "ωB97M-V_SMD_solvation_energy_kJ_per_mol": -996.5, "CCSD_T1_diagnostic": 0.0166, "B3LYP-D4_zero_point_energy_kJ_per_mol": 348.4, "symmetry_number": 2, "searched": {"relaxations by the learned potential": 264, "constitutions ranked by DFT": 5, "forms that DFT began to relax": 5}, "B3LYP-D4_harmonic_wavenumbers_cm⁻¹": "77i 120 157 162 174 176 184 196 203 214 218 234 237 247 377 437 440 506 527 627 627 700 708 757 774 862 868 887 932 1078 1192 1594 1597 1600 1605 3621 3631 3675 3677 3692 3695 3734 3743 3746 3746", "B3LYP-D4_atoms_Å": "Pt 0.000 0.000 0.000; O -0.656 -1.690 1.061; O 1.832 -0.505 0.444; O 0.011 -1.103 -1.693; O -0.035 1.096 1.697; O -2.012 0.505 -0.337; O 0.524 1.542 -1.075; H 0.094 -2.235 1.367; H -1.162 -1.454 1.862; H 2.409 -0.217 -0.285; H 0.295 -0.543 -2.446; H 0.654 -1.840 -1.640; H -0.193 2.044 1.510; H 0.841 1.046 2.134; H -2.097 1.374 -0.775; H -2.463 -0.135 -0.920; H 1.369 1.876 -0.726", "its_clusters_with_outer_waters": [{"hydrogen_bonds_given_to_the_outer_waters": 10, "hydrogen_bonds_taken_from_them": 5, "ωB97M-V_charge_on_them_e": 0.74, "B3LYP-D4_bonds_to_the_centre_Å": {"OH": [1.976, 1.985], "H₂O": [2.019, 2.031, 2.075, 2.08]}, "ωB97M-V_chemical_potential_less_that_with_no_outer_waters_kJ_per_mol": -95.7}, {"hydrogen_bonds_given_to_the_outer_waters": 10, "hydrogen_bonds_taken_from_them": 4, "ωB97M-V_charge_on_them_e": 0.72, "B3LYP-D4_bonds_to_the_centre_Å": {"OH": [1.988, 1.995], "H₂O": [2.019, 2.033, 2.058, 2.061]}, "ωB97M-V_chemical_potential_less_that_with_no_outer_waters_kJ_per_mol": -82.6}, {"hydrogen_bonds_given_to_the_outer_waters": 10, "hydrogen_bonds_taken_from_them": 4, "ωB97M-V_charge_on_them_e": 0.72, "B3LYP-D4_bonds_to_the_centre_Å": {"OH": [1.974, 1.976], "H₂O": [2.015, 2.028, 2.07, 2.084]}, "ωB97M-V_chemical_potential_less_that_with_no_outer_waters_kJ_per_mol": -99.8}], "the_first_cluster's_B3LYP-D4_atoms_Å": "Pt 0.000 0.000 0.000; O -0.544 -1.760 0.967; O 1.874 -0.216 0.617; O 0.393 -1.072 -1.665; O -0.443 1.082 1.660; O -1.998 0.169 -0.532; O 0.437 1.630 -1.027; H 0.278 -2.273 1.235; H -1.058 -1.550 1.808; H 2.483 0.152 -0.061; H 1.126 -0.633 -2.232; H 0.720 -2.022 -1.462; H -1.027 1.904 1.467; H 0.413 1.404 2.109; H -2.167 1.063 -0.947; H -2.232 -0.529 -1.226; H 1.082 2.171 -0.520; O 2.296 -0.082 -3.084; H 2.843 0.434 -2.440; H 1.981 0.565 -3.734; O 1.194 -3.479 -1.203; H 1.944 -3.714 -1.770; H 1.557 -3.424 -0.285; O -1.992 3.096 1.254; H -1.595 3.936 1.531; H -2.085 3.157 0.274; O 3.675 1.126 -1.082; H 4.633 1.053 -0.954; H 3.398 1.972 -0.658; O 1.911 1.670 2.531; H 2.182 1.496 3.466; H 2.162 0.882 1.988; O 2.420 3.148 0.275; H 2.329 2.854 1.210; H 2.469 4.115 0.290; O 1.836 -2.803 1.330; H 2.136 -1.877 1.162; H 2.233 -3.113 2.180; O 2.618 1.277 5.142; H 2.101 0.579 5.576; H 3.542 1.006 5.263; O -1.787 -0.949 3.134; H -1.533 -0.032 2.911; H -2.756 -0.967 3.083; O -1.943 2.665 -1.426; H -2.189 3.000 -2.301; H -0.966 2.456 -1.438; O 2.887 -3.770 3.666; H 3.848 -3.661 3.744; H 2.529 -3.351 4.466; O -2.392 -1.631 -2.382; H -2.748 -2.473 -2.057; H -1.438 -1.789 -2.508"}, {"species": "[Pt(H₂O)₄]²⁺", "spin": "singlet", "spins_tried": ["singlet"], "coordination_number": 4, "shape": "square planar", "bonds_to_the_centre": [{"donor": "H₂O", "B3LYP-D4_lengths_Å": [2.039, 2.04, 2.04, 2.041], "ωB97M-V_bond_orders": [0.38, 0.38, 0.38, 0.38]}], "ωB97M-V_charges_e": {"Pt": 0.98, "H₂O, on average": 0.25}, "most_positive_proton": {"on": "O", "ωB97M-V_charge_e": 0.46, "B3LYP-D4_bond_length_Å": 0.976}, "ωB97M-V_levels_eV": {"highest filled": -10.311, "lowest empty": 0.051}, "ωB97M-V_dipole_D": 0.65, "ωB97M-V_SMD_solvation_energy_kJ_per_mol": -997.2, "CCSD_T1_diagnostic": 0.0139, "B3LYP-D4_zero_point_energy_kJ_per_mol": 272.6, "B3LYP-D4_symmetric_stretch_of_the_bonds_to_the_centre_cm⁻¹": 499, "symmetry_number": 8, "searched": {"relaxations by the learned potential": 264, "constitutions ranked by DFT": 3, "forms that DFT began to relax": 5}, "B3LYP-D4_harmonic_wavenumbers_cm⁻¹": "51 83 100 132 171 195 199 216 238 480 482 487 499 664 667 681 698 832 847 863 903 1587 1594 1594 1603 3677 3680 3681 3686 3744 3745 3749 3750", "B3LYP-D4_atoms_Å": "Pt 0.000 0.000 0.000; O 0.611 0.032 -1.947; O -1.342 -1.493 -0.359; O 1.305 1.527 0.354; O -0.562 -0.076 1.959; H 1.043 2.093 1.106; H 0.290 0.822 -2.423; H -1.382 0.427 2.126; H -1.716 -1.467 -1.260; H 2.203 1.204 0.559; H 0.109 0.294 2.565; H -0.943 -2.378 -0.257; H 0.304 -0.737 -2.465", "its_clusters_with_outer_waters": [{"hydrogen_bonds_given_to_the_outer_waters": 8, "hydrogen_bonds_taken_from_them": 1, "ωB97M-V_charge_on_them_e": 0.76, "B3LYP-D4_bonds_to_the_centre_Å": {"H₂O": [2.037, 2.038, 2.044, 2.045]}, "ωB97M-V_chemical_potential_less_that_with_no_outer_waters_kJ_per_mol": -75.3}, {"hydrogen_bonds_given_to_the_outer_waters": 8, "hydrogen_bonds_taken_from_them": 2, "ωB97M-V_charge_on_them_e": 0.74, "B3LYP-D4_bonds_to_the_centre_Å": {"H₂O": [2.038, 2.041, 2.043, 2.046]}, "ωB97M-V_chemical_potential_less_that_with_no_outer_waters_kJ_per_mol": -69.6}, {"hydrogen_bonds_given_to_the_outer_waters": 8, "hydrogen_bonds_taken_from_them": 2, "ωB97M-V_charge_on_them_e": 0.74, "B3LYP-D4_bonds_to_the_centre_Å": {"H₂O": [2.037, 2.042, 2.043, 2.05]}, "ωB97M-V_chemical_potential_less_that_with_no_outer_waters_kJ_per_mol": -62.2}], "the_first_cluster's_B3LYP-D4_atoms_Å": "Pt 0.000 0.000 0.000; O 0.774 0.072 -1.890; O -1.645 -1.047 -0.615; O 1.595 1.137 0.559; O -0.838 -0.010 1.858; H 1.271 2.081 0.593; H 0.750 1.044 -2.160; H -1.147 0.914 2.057; H -1.559 -1.259 -1.597; H 1.998 0.902 1.457; H -0.249 -0.361 2.591; H -1.713 -1.927 -0.123; H 0.180 -0.434 -2.517; O -1.707 -3.341 0.650; H -1.710 -4.074 -0.017; H -2.496 -3.476 1.197; O -1.845 2.452 1.676; H -2.356 2.943 2.337; H -2.504 2.087 1.027; O 0.722 -1.217 3.588; H 0.407 -1.371 4.492; H 0.721 -2.101 3.125; O -2.604 -0.469 -5.158; H -3.525 -0.327 -4.887; H -2.308 0.399 -5.474; O -3.414 1.199 -0.174; H -2.933 0.359 -0.321; H -4.297 0.936 0.128; O 0.666 -3.430 2.089; H 0.709 -4.287 2.541; H -0.192 -3.437 1.602; O -1.038 -1.406 -3.125; H -0.802 -2.352 -3.317; H -1.609 -1.077 -3.862; O -1.583 -5.274 -1.275; H -1.071 -6.046 -0.980; H -2.451 -5.634 -1.523; O 0.340 3.462 0.358; H -0.491 3.232 0.845; H 0.631 4.321 0.699; O -0.421 -4.011 -3.488; H -0.790 -4.492 -2.712; H 0.534 -4.177 -3.455; O 0.600 2.663 -2.331; H 1.395 3.085 -2.692; H 0.502 3.029 -1.422; O 2.716 0.451 2.811; H 2.814 1.188 3.433; H 2.060 -0.160 3.227"}], "run_times": ["a search by a learned potential (OrbMol-v2, with a cheap continuum), with single points by B3LYP-D4 in C-PCM water in PySCF, 3 runs (3 to 17 atoms): 18 to 108 s each on 8 vCPUs (AMD EPYC, Intel Xeon).", "relaxation of the likeliest forms by B3LYP-D4 in C-PCM water, in PySCF, 2 runs (13 to 17 atoms): 69 to 334 s each on 8 vCPUs (AMD EPYC).", "a search by a learned potential (OrbMol-v2, with a cheap continuum), with single points and forces by B3LYP-D4 in C-PCM water in PySCF, 2 runs (13 to 17 atoms): 95 to 99 s each on 8 vCPUs (AMD EPYC, Intel Xeon).", "relaxation of the likeliest forms by B3LYP-D4 in C-PCM water, in PySCF, 2 runs (3 to 13 atoms): 17 to 214 s each on 4 vCPUs (AMD EPYC).", "vibrations by B3LYP-D4 in C-PCM water, in PySCF, 4 runs (2 to 13 atoms): 5 to 333 s each on 4 vCPUs (AMD EPYC, Intel Xeon).", "def2-TZVPD single points in PySCF, in four functionals in SMD water, and in ωB97M-V also in C-PCM and a vacuum, 8 runs (2 to 17 atoms): 5 to 385 s each on 4 vCPUs (AMD EPYC).", "vibrations by B3LYP-D4 in C-PCM water, in PySCF (17 atoms): 204 s on 16 vCPUs (AMD EPYC).", "a search of outer waters by a learned potential (OrbMol-v2, with a cheap continuum), 6 runs (49 to 53 atoms): 425 to 1,294 s each on 32 vCPUs (AMD EPYC, Intel Xeon).", "relaxation with outer waters by B3LYP-D4 in C-PCM water, in PySCF, 6 runs (49 to 53 atoms): 473 to 1,220 s each on 16 vCPUs (AMD EPYC, Intel Xeon).", "vibrations with outer waters by B3LYP-D4 in C-PCM water, in PySCF, 12 runs (49 to 53 atoms): 1,120 to 2,217 s each on 32 vCPUs (AMD EPYC, Intel Xeon).", "def2-TZVPD single points in PySCF, in three functionals in SMD water, 6 runs (49 to 53 atoms): 696 to 1,286 s each on 16 vCPUs (AMD EPYC, Intel Xeon).", "relaxation by B3LYP-D4 in C-PCM water, in PySCF (2 atoms): 17 s on 4 vCPUs (AMD EPYC)."]}